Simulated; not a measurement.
{"formula": "Sr3Co4Sn4", "space_group": "I-43m", "property": "electric field gradients and quadrupole couplings", "method": {"name": "r²SCAN", "program": "dft", "known_error": "In our tests on 74 crystals, none a known magnet or with a U, 83 quadrupole couplings lay typically 10% from the measured ones, but small ones can be far off, and in four salts with nearly degenerate d orbitals Fe's Mössbauer splittings were mostly 1.6 to 3 times too large."}, "notes": ["The gradients are for atoms at rest. Vzz is the tensor's principal value of largest size. A coupling is the size of eQVzz/h, for the isotope's tabulated quadrupole moment Q (Stone, IAEA, INDC(NDS)-0833, 2021).", "Spin–orbit coupling is left out, which can move the gradients at and beside Sn. In our tests it moved some heavy elements' by next to nothing, and Bi's in Bi₂Se₃ by over half.", "The remaining notes are on the crystal's structure and ground state.", "r²SCAN puts the magnetic metals Cr, Fe and Co too low in energy beside many of their compounds, so one that has been made can seem unstable, most of all where that element is among its competing phases.", "A non-collinear magnetic order, of which none was calculated, may be lower.", "r²SCAN can give a metal moments that are too large, or that the real one lacks, and can choose the wrong order."], "caution": "Some of these results are doubtful; see the notes after them.", "values": {"sites": {"Sr": {"Vzz_1e21_V_per_m2": -10.0, "asymmetry": 0.1, "isotope": "87Sr", "quadrupole_coupling_size_MHz": 73.8, "highest_NQR_line_MHz": 12.3}, "Co": {"Vzz_1e21_V_per_m2": 3.64, "asymmetry": 0.58, "isotope": "59Co", "quadrupole_coupling_size_MHz": 37.0, "highest_NQR_line_MHz": 7.65}, "Sn": {"Vzz_1e21_V_per_m2": -17.1, "asymmetry": 0.0}}}, "structure": {"cell": {"a": 7.987}, "sites": [["Sr", "6b", 0, 0.5, 0.5], ["Co", "8c", 0.1138, 0.1138, 0.1138], ["Sn", "8c", 0.3016, 0.3016, 0.3016]], "relaxed_in": "r²SCAN", "starting_structure": "a calculated one from the Alexandria database"}, "ground_state": {"method": "r²SCAN", "program": "dft", "energy_above_hull_meV_per_atom": 210, "magnetic_order": "ferrimagnetic", "kind_of_order_is_decided_in_this_method": false}, "notes_on_the_results": {"notes": ["By Löwdin's projections, Co's d orbitals hold 7.79 electrons, and dxy + dx²−y² − (dxz + dyz)/2 − dz² is +0.17, with z along the axis of Vzz. These counts move charge from anions to cations, so they compare only between sites with like neighbours, and to about 0.03 electron. A positive imbalance makes Vzz more positive, but uneven p orbitals, which aren't counted, often outweigh it.", "At Sr and Sn, a coarser mesh of k-points may change the gradient by up to a quarter, or by 0.04 × 10²¹ V/m² where it is small.", "The gradients are those of the magnetic state, whose order, uneven filling of the orbitals or slight distortion can give a site a gradient or an asymmetry that the structure's symmetry forbids. Where it makes a site's atoms differ, the largest is given. Vzz runs from −0.44 to +3.64 at Co and from −17.1 to −11.4 at Sn. An NQR line leaves out the hyperfine field of that order, which would split it.", "The remaining notes are on the crystal's structure and ground state.", "The magnetic order is undecided, since the lowest states are too close to rank with confidence.", "In its magnetic order, a distortion strains the crystal by up to 1.9% and shifts atoms by up to 0.09 Å, which is averaged out in the structure that is given."]}, "run_times": {"this_property": ["r²SCAN single point with electric field gradients, 2 runs (11 atoms, spin-polarised): 55 s (7×7×7 k-mesh) and 4.6 min (756 k-points) on 16 vCPUs (AMD EPYC).", "r²SCAN single point (11 atoms, 8×8×8 k-mesh, spin-polarised): 3.2 min on 16 vCPUs (AMD EPYC).", "Together these used 2.3 vCPU-hours."]}}